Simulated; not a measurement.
{"formula": "CdNiF4", "space_group": "Cmmm", "property": "magnetic ground state among collinear orders", "method": {"name": "r²SCAN+U (U = 2.4 eV on Ni)", "program": "dft", "known_error": "On oxides and halides with a U in our tests, it told rightly whether a magnet has a net moment or is an antiferromagnet in 158 of 184, missed measured ordered moments by 0.3 μB on average, and gave an order to 10 of 11 that really have none. Its competing phases and elements may have used any of our builds. Put on one zero, their energies agreed within 0.13 meV per atom in nine of ten, but about one magnetic run in fifty ended in another state."}, "notes": ["The moments are spins alone, and a site's is that within a sphere whose radius is about 0.4 of its atom's shortest bond.", "In our tests on five chlorides and bromides, the gap in r²SCAN with a U was up to 1.5 eV too narrow. We have tested no fluoride, whose gap may be several eV too narrow."], "caution": "Some of these results are doubtful; see the notes after them.", "structure": {"cell": {"a": 6.95, "b": 6.978, "c": 3.252}, "sites": [["Cd", "2a", 0, 0, 0], ["Ni", "2c", 0.5, 0, 0.5], ["F", "4h", 0.2153, 0, 0.5], ["F", "4i", 0, 0.3195, 0]], "relaxed_in": "r²SCAN+U (U = 2.4 eV on Ni)", "starting_structure": "a calculated one from the Alexandria database"}, "values": {"magnetic_order": "antiferromagnetic", "kind_of_order_is_decided_in_this_method": true, "net_moment_μB_per_formula_unit": 0.0, "site_moments_μB": {"Ni": [1.75, -1.75]}, "list_of_orders": [{"order": "the ground state's order (spins opposed in all of the Ni–Ni pairs at 3.25 Å and half at 4.92 Å)", "energy_meV_per_magnetic_atom": -4.0}, {"order": "spins opposed in all of the Ni–Ni pairs at 3.25 Å and none at 4.92 Å", "energy_meV_per_magnetic_atom": -3.9}, {"order": "spins opposed in all of the Ni–Ni pairs at 3.25 Å and all at 4.92 Å", "energy_meV_per_magnetic_atom": -3.1}, {"order": "spins opposed in half of the Ni–Ni pairs at 3.25 Å and all at 4.92 Å", "energy_meV_per_magnetic_atom": -2.2}, {"order": "parallel spins", "energy_meV_per_magnetic_atom": 0}]}, "ground_state": {"method": "r²SCAN+U", "program": "dft", "energy_above_hull_meV_per_atom": 49}, "notes_on_the_results": {"notes": ["By their coarse meshes of k-points, the list's energies can be several meV off.", "Spins are opposed in all of the Ni–Ni pairs at 3.25 Å. The spins form alternating (111) layers, 2.7 Å apart.", "This is the lowest state found from nine collinear starts. The list's distances and energies, per Ni, are from rougher runs with fewer k-points, on the structure relaxed from parallel spins. With the full k-points, and relaxed only where that promised a gain, this state lies 4.0 meV per Ni below parallel spins. Relaxing this order promised next to no gain, so its structure is the one to which the parallel start relaxed. The list leaves out further states, from −2.1 up."]}}